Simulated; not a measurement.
{"formula": "Ba4TiIrO8", "space_group": "Cmmm", "property": "Mössbauer parameters", "of": {"nucleus": "193Ir"}, "method": {"name": "r²SCAN", "program": "dft", "known_error": "These runs use the DFT code's usual PAW data, as the ground state did."}, "notes": ["The hyperfine field rests on the calculated magnetic order, leaves out its orbital and dipolar parts, which can be as large, and isn't given as a value. It has hardly been tested at this nucleus, and may be several times off.", "Spin–orbit coupling is left out, which can move the gradients at and beside Ir. In our tests it moved some heavy elements' by next to nothing, and Bi's in Bi₂Se₃ by over half.", "The gradients are those of the magnetic state, whose order, uneven filling of the orbitals or slight distortion can give a site a gradient or an asymmetry that the structure's symmetry forbids.", "The gradient at Ir depends on how its open d shell is filled, which spin–orbit coupling, left out here, can change. In our tests on four salts of Fe with nearly degenerate d orbitals, the splittings were mostly 1.6 to 3 times too large.", "Where the asymmetry is near 1, the signs and Vzz's axis say little.", "The remaining notes are on the crystal's structure and ground state.", "The magnetic orders were compared without spin–orbit coupling, which is strong on Ir, and can change which is lowest.", "r²SCAN can choose the wrong magnetic order, or give one to a crystal that really has none."], "caution": "The crystal's structure or ground state is in some doubt; see the notes after the results.", "structure": {"cell": {"a": 5.714, "b": 13.293, "c": 5.664}, "sites": [["Ba", "4i", 0, 0.3566, 0], ["Ba", "4j", 0, 0.1442, 0.5], ["Ti", "2a", 0, 0, 0], ["Ir", "2c", 0.5, 0, 0.5], ["O", "4i", 0, 0.1489, 0], ["O", "4j", 0, 0.3478, 0.5], ["O", "8o", 0.2451, 0, 0.2493]], "relaxed_in": "r²SCAN", "starting_structure": "a calculated one, made by putting other elements into a structure from the Materials Project or the Crystallography Open Database and relaxing it with the learned potential PET-OMat"}, "values": {"sites": {"Ir": {"isomer_shift_mm_per_s": -1.12, "quadrupole_splitting_mm_per_s": -5.0, "Vzz_1e21_V_per_m2": -29.2, "asymmetry": 0.84, "Vzz_axis": "along c", "contact_hyperfine_field_T": null}}}, "ground_state": {"method": "r²SCAN", "program": "dft", "energy_above_hull_meV_per_atom": 0, "magnetic_order": "antiferromagnetic"}, "notes_on_the_results": {"notes": ["The parameters are for atoms at rest. Velocities are for the γ ray of 73 keV. The splitting has the sign of eQVzz, for the ground level's tabulated quadrupole moment Q of +751 mb (Stone, IAEA, INDC(NDS)-0833, 2021).", "At Ir the calculation gives a contact hyperfine field of size 31.5 T.", "By Löwdin's projections in the DFT code, Ir's d orbitals hold 7.02 electrons, and dxy + dx²−y² − (dxz + dyz)/2 − dz² is −0.46, with z along the axis of Vzz. These counts move charge from anions to cations, so they compare only between sites with like neighbours, and to about 0.03 electron. A positive imbalance makes Vzz more positive, but uneven p orbitals, which aren't counted, often outweigh it.", "The isomer shift is against Ir metal, from the density at the nucleus by a straight line that is fitted to the measured shifts of 7 sites. So few sites make the known error itself unsure, and five of them are complex ions, which we calculated in salts of our own choice.", "The remaining notes are on the crystal's structure and ground state.", "Without a U, the gap in r²SCAN of a compound with moments on an open d shell can be several times too narrow.", "We don't give the band gap with spin–orbit coupling, which is in doubt."]}, "run_times": {"this_property": ["r²SCAN single point with electric field gradients (28 atoms, 200 k-points, spin-polarised): 80 s on 16 vCPUs (Intel Xeon).", "r²SCAN single point (28 atoms, 200 k-points, spin-polarised): 89 s on 16 vCPUs (AMD EPYC).", "Together these used 45 vCPU-minutes."]}}